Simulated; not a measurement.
{"formula": "PbNpO2(TeO3)2", "space_group": "C2/m", "property": "band gap", "method": {"name": "HSE06, without phonons or spin–orbit coupling", "program": "dft", "known_error": "We have no test on such magnets, and in our tests on four magnetic dioxides of actinides HSE06 missed the measured gap by 0.3 eV on average."}, "notes": ["Whether the gap is direct is judged in the zone of the magnetic cell, which is twice as large as the crystal's primitive cell and folds its bands.", "Spin–orbit coupling, which is left out, may narrow this gap.", "In our tests on 186 insulators with lead, it took 0.3 eV off the gap in the median, and up to 1.4.", "The remaining notes are on the crystal's structure and ground state.", "A partly filled 5f shell has several states in r²SCAN, and a calculation can end in one that is up to 0.1 eV per atom above the lowest, with another gap and another ranking of the magnetic orders.", "The ground state's moments on neptunium are the spins alone, without the orbital moments that spin–orbit coupling brings. The real moments on neptunium, and their order, may be quite different, or they may vanish.", "r²SCAN puts the filled 5f levels of neptunium too high and the empty ones too low, so the real gap may be much wider than r²SCAN's, as it was by 1.5 to 2 eV in our tests of three dioxides.", "r²SCAN+rVV10 can choose the wrong magnetic order, or give one to a crystal that really has none."], "caution": "The crystal's structure or ground state is in some doubt; see the notes after the results.", "values": {"band_gap_eV": 3.02, "gap_type": "indirect", "least_direct_gap_eV": 3.06, "band_gap_with_spin_orbit_eV": null, "sizes_of_the_largest_moments_within_atomic_spheres_μB": {"Np": 0.83}}, "structure": {"cell": {"a": 13.11, "b": 5.739, "c": 5.438, "beta": 111.16}, "sites": [["Pb", "2a", 0, 0, 0], ["Np", "2d", 0, 0.5, 0.5], ["Te", "4i", 0.2138, 0, 0.7217], ["O", "4i", 0.1814, 0, 0.3628], ["O", "4i", 0.4322, 0, 0.7341], ["O", "8j", 0.1122, 0.2291, 0.7487]], "relaxed_in": "r²SCAN+rVV10", "starting_structure": "a calculated one from the Alexandria database"}, "ground_state": {"method": "r²SCAN+rVV10", "program": "dft", "energy_above_hull_meV_per_atom": 39, "band_gap_eV": 1.56, "band_gap_with_spin_orbit_eV": 1.16, "magnetic_order": "antiferromagnetic", "kind_of_order_is_decided_in_this_method": false}, "notes_on_the_results": {"notes": ["HSE06 with spin–orbit coupling isn't set up here for magnets. The change that the coupling makes in r²SCAN+rVV10 would leave a gap of 2.62 eV, but what it does to this partly filled shell there needn't hold in HSE06.", "The remaining notes are on the crystal's structure and ground state.", "The magnetic order is undecided, since the lowest states are too close to rank with confidence."]}, "run_times": {"this_property": ["HSE06 single point with band energies, 2 runs (24 atoms, 24 k-points, bands at 7 k-points, spin-polarised): 9.8 to 11 min each on 16 vCPUs (Intel Xeon).", "PBEsol+U single point, 2 runs (24 atoms, 8 k-points, spin-polarised): 29 to 34 s each on 4 vCPUs (Intel Xeon).", "PBEsol+U search for the lowest filling of the orbitals (24 atoms, 8 k-points, spin-polarised, light settings): 95 s on 4 vCPUs (Intel Xeon).", "Together these used 5.6 vCPU-hours."]}}